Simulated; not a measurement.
{"property": "binding of a point defect to a dislocation", "host": "AlSb", "host_structure": "zinc-blende", "dislocation": "90° Shockley partial", "burgers_vector": "1/6⟨112⟩, 2.52 Å long", "line": "⟨110⟩", "glide_plane": "{111}", "core": "Sb core", "form": "glide set, with the double-period reconstruction", "defect": "Mg in place of Al", "series": ["Substitutes for Al, and its vacancy, at the 90° Shockley partial (Sb core; double period) in AlSb, by defect", "Mg in place of Al at the dislocations of AlSb, by dislocation"], "definition": "The defect's energy in the perfect crystal less that at its best place found at the core, each over the same cell without it, so that a positive value means attraction. The defect is defined by the atoms added and removed, and may take any shape. The main value has the Fermi level 40% of the way up each method's own gap, which is about as near to the middle as the clean cores stay neutral in both r²SCAN and HSE06, and on each side the charge that HSE06 makes stable there, among those found. The cores' own bands keep their filling.", "cell": "A periodic cell of 576 atoms, 17.5 Å long along the line, has two straight dislocations of opposite sign, joined by a ribbon of intrinsic stacking fault. Each lies 21 Å from the nearest other, and the cell was strained to cancel its mean stress, except along the line. The two cores are chemically unlike, and can carry opposite charges, which shifts each one's electrostatic potential. One dislocation takes the defect.", "method": "Plane-wave PAW DFT in our DFT code, at 0 K, with no vibrations or spin–orbit coupling. Every run has a cutoff of 330 eV (the middle of its fade, and below the program's default for many elements), with our DFT code's larger frozen core for Sb, and Gaussian smearing of 0.01 eV. r²SCAN relaxed the structures, at its own lattice. The values in HSE06 and a dielectric-dependent r²SCAN hybrid (9.7% exact exchange, which is 1/ε∞ in r²SCAN) are single points on those. Each supercell's energy follows our DFT code's search for lower electronic states, magnetic ones included. The reference is a perfect supercell of 576 atoms with the same length along the line. Forces are under 0.02 eV/Å, at the k-point (¼, ¼, ¼). Charged cells have Kumagai and Oba's correction, with r²SCAN's static permittivity (a mean of 11.6), and the two cells are aligned by the potential at the atoms farthest from the cores. A charge counts only where our own test finds its carriers bound to the defect, and not spread through the cell or along a core. A carrier that only a hybrid's own relaxation would trap is missed.", "search": "At the core the learned potential PET-MAD made 65 relaxations, from unlike sites and from random leaps. At each charge of the main search another learned potential relaxed 45 starts. DFT relaxed 24 structures: the lowest of those and some sites picked for their strain or bonding, and at other charges its own lowest and some with a bond opened. The perfect crystal was searched likewise, with 4 in DFT.", "known_errors": "This kind of calculation missed its small check against measurements. In Si, r²SCAN binds neutral O 44% and neutral B 90% more strongly than measured, and neutral Au 53% more weakly, though measurements average over sites. A weaker check of sites, mostly against images of nitride alloys, passed with 9 of 10: in eight cases in GaN, AlN and diamond (four from one experiment) r²SCAN puts the solute on the observed side of the core, as its size alone would, and in GaN it picks the dislocation that gathers more Al, but not the one that gathers more Mg. Binding energies in other hosts, and the charge levels, are unchecked. In 15 repeats, a cell with 1.8 times the atoms changed r²SCAN's binding by 0.025 eV (3%) on average, and by up to 0.08 eV (20%) for a charged dopant in GaAs. In 5, a longer line changed it by 0.016 eV (1%) on average. In 29 random cases, two searches from different seeds, one twice as wide and neither with exchanges of atoms, gave main values within 0.05 eV in 25. For a vacancy and an interstitial in SiC they differed by 0.6 and 0.7 eV (19 and 66%). In 6 cases the energy at some charge differed by over 0.1 eV, so the other charges and the levels are less sure. On 67 bindings in 14 semiconductors, r²SCAN in VASP differed by 0.024 eV (2%) on average, and at most by 0.18 eV (43%), for Cu in InP. That leaves out five in which VASP ended in another spin state, and those in which it gave no value. In 58 tests of r²SCAN, PBEsol and RPBE on small cells, these settings gave forces within 0.5% of those at 600 eV with the default cores.", "doubts": ["A charged defect's binding here includes the electrostatic potential of a charged line, which depends on the distance to the other core, and in a real crystal on its screening."], "charge": {"at_the_core": -1, "in_the_perfect_crystal": -1}, "binding_energy_eV": {"r²SCAN": 0.66, "HSE06": 0.7, "dielectric-dependent r²SCAN hybrid": 0.69}, "agreement": "All find attraction. They span 0.04 eV, or 6% of their mean size.", "by_charge": {"+1": {"r²SCAN at the core": "leaves holes in a band", "r²SCAN in the perfect crystal": "leaves holes in a band"}, "0": {"r²SCAN at the core": "leaves holes in a band", "r²SCAN in the perfect crystal": "leaves holes in a band"}, "−1": {"r²SCAN at the core": "4 Sb at 2.77–2.82 Å, 0.0 μB", "r²SCAN in the perfect crystal": "4 Sb at 2.76 Å, 0.0 μB", "binding_eV": {"r²SCAN": 0.66, "HSE06": 0.7}}, "−2": {"r²SCAN at the core": "4 Sb at 2.78–2.86 Å, 1.0 μB, but not stable while the clean core is neutral, so the core itself may hold these carriers", "r²SCAN in the perfect crystal": "not calculated"}, "−3": {"r²SCAN at the core": "4 Sb at 2.78–2.86 Å, 0.0 μB, but not stable while the clean core is neutral, so the core itself may hold these carriers", "r²SCAN in the perfect crystal": "not calculated"}}, "charge_levels": {"about": "Transitions between the charges that count, in eV above the perfect crystal's valence edge, so with no shallow, hydrogen-like ones. HSE06 has only the charges that r²SCAN makes stable, or nearly so, in or near its gap, at the core or in the crystal. The core's are given only within the window in which the clean core stays neutral, as judged by the clean array's bands and by opening a bond to trap two carriers. Here it's narrowed by a deeper trap, which separate runs found by relaxing a guest's charged form without the guest.", "r²SCAN": {"crystal's_gap": 1.52, "in_the_perfect_crystal": "none found", "window": [0.31, 0.63], "at_the_core": "none found", "binding_eV_with_the_Fermi_level_at_the_window's_ends": [0.66, 0.66]}, "HSE06": {"crystal's_gap": 1.79, "in_the_perfect_crystal": "none found", "window": [0.31, 0.85], "at_the_core": "none found", "binding_eV_with_the_Fermi_level_at_the_window's_ends": [0.7, 0.7]}}, "by_place": {"about": "r²SCAN's binding at each unlike place that it relaxed, with the charge −1 there and in the perfect crystal.", "columns": ["x from the core's middle (Å)", "y", "the clean site's volume (% over the crystal's)", "nearest atoms", "binding (eV)"], "rows": [[-0.6, 0.5, 1.9, "4 Sb at 2.77–2.82 Å", 0.66], [1.1, 0.6, 2.0, "4 Sb at 2.77–2.81 Å", 0.63], [2.8, 3.8, 5.3, "4 Sb at 2.78–2.86 Å", 0.61], [-12.3, -10.3, 0.0, "4 Sb at 2.75–2.76 Å", 0.0, "between the dislocations"], [-2.3, -7.0, -3.5, "4 Sb at 2.72–2.73 Å", -0.05]]}, "structures_in_r²SCAN": {"about": "Of the main states. Atoms are given in Å from the guest, with z along the line, and at the core y normal to {111}. The crystal's nearest neighbours are 2.68 Å apart. A Löwdin charge depends on its basis, and suits only a comparison of the two places.", "clean_core": {"period_ang": 8.74, "in_8.74_ang_of_line": {"rings_of_3_4_5_or_7_atoms": {"5": 4, "7": 8}, "atoms_without_their_four_usual_neighbours": {"Sb bonded to 3 Al and 1 Sb": 4}}, "shortest_and_longest_bonds_ang": {"Al–Sb": [2.61, 2.79], "Sb–Sb": [2.9, 2.9]}, "least_and_greatest_bond_angle_deg": [95, 133]}, "at_the_core": {"ang_from_the_core's_middle": 0.8, "side": "level with its middle", "clean_site's_Voronoi_volume_percent_over_the_crystal's": 1.9, "clean_site's_neighbours": {"Sb": 4}, "electron's_potential_energy_at_the_clean_site_over_the_far_atoms'_eV": -0.53, "nearest_atoms": "4 Sb at 2.77–2.82 Å", "ang_off_its_site": 0.14, "host_atoms_that_moved_over_0.3_bonds": 0, "Lowdin_charge_e": 1.36, "moment_added_to_the_cell_muB": 0.0, "charge_correction_eV": 0.06, "atoms": ["Mg 0.00 0.00 0.00", "Sb 1.42 -1.18 -2.07", "Sb 0.85 2.60 -0.48", "Sb -2.46 -1.12 -0.64", "Sb 0.16 -1.25 2.53", "Al -0.44 3.41 1.69", "Al -3.69 -0.12 1.46", "Sb -3.08 2.53 1.61", "Al 0.69 -3.83 1.89", "Sb 4.07 -1.20 -0.87", "Al -0.44 3.44 -2.67", "Al -3.44 -0.11 -2.85", "Sb -2.51 -1.23 3.57", "Al 1.66 -0.05 4.31", "Al 0.94 -3.78 -2.57", "Al -2.83 -3.74 -0.58", "Sb 0.96 2.54 3.92", "Al 1.70 -0.06 -4.49"]}, "in_the_perfect_crystal": {"nearest_atoms": "4 Sb at 2.76 Å", "ang_off_its_site": 0.0, "host_atoms_that_moved_over_0.3_bonds": 0, "Lowdin_charge_e": 1.36, "moment_added_to_the_cell_muB": 0.0, "charge_correction_eV": 0.06, "atoms": ["Mg 0.00 0.00 0.00", "Sb 1.31 -0.92 2.25", "Sb 1.31 -0.92 -2.25", "Sb -2.60 -0.92 0.00", "Sb 0.00 2.76 0.00", "Al 0.03 -0.02 4.37", "Al 0.03 -0.02 -4.37", "Al -3.81 -0.02 2.17", "Al -2.55 -3.56 0.00", "Al -3.81 -0.02 -2.17", "Al 2.51 3.60 0.00", "Al -1.25 3.60 2.17", "Al -1.25 3.60 -2.17", "Al 3.79 -0.02 -2.21", "Al 3.79 -0.02 2.21", "Al 1.28 -3.56 -2.21", "Al 1.28 -3.56 2.21"]}}, "run_times": ["r²SCAN relaxation of the host alone in the dipole's cell, with a search for lower electronic states, in our DFT code (576 atoms): 659 s on 32 vCPUs (AMD EPYC).", "a search of a defect's sites and shapes, with the learned potential PET-MAD, 2 runs (576 atoms): 167 to 168 s each on 16 vCPUs (AMD EPYC).", "r²SCAN relaxation of the defect in the dipole's cell, with a search for lower electronic states, in our DFT code, 24 runs (576 atoms): 35 to 128 s each on one H100.", "relaxations with a learned potential, and not DFT, 8 runs (576 atoms): 3 to 12 s each on one shared H100.", "r²SCAN relaxation of the host after the guest has left, in the dipole's cell, with a search for lower electronic states, in our DFT code (576 atoms): 50 s on one H100.", "HSE06 single point of the defect in the dipole's cell, with a search for lower electronic states, in our DFT code, 4 runs (576 atoms): 67 to 71 s each on one H100.", "HSE06 single point of the host alone in the dipole's cell, with a search for lower electronic states, in our DFT code (576 atoms): 63 s on one H100.", "r²SCAN relaxation of carriers that the clean core traps, in the dipole's cell, with a search for lower electronic states, in our DFT code, 2 runs (576 atoms): 58 to 95 s each on one H100.", "HSE06 single point of carriers that the clean core traps, in the dipole's cell, with a search for lower electronic states, in our DFT code (576 atoms): 68 s on one H100.", "dielectric-dependent r²SCAN hybrid single point of the defect in the dipole's cell, with a search for lower electronic states, in our DFT code (576 atoms): 99 s on one H100.", "dielectric-dependent r²SCAN hybrid single point of the host alone in the dipole's cell, with a search for lower electronic states, in our DFT code (576 atoms): 90 s on one H100.", "r²SCAN relaxation of the host alone in the perfect supercell, with a search for lower electronic states, in our DFT code (576 atoms): 31 s on one H100.", "r²SCAN relaxation of the defect in the perfect supercell, with a search for lower electronic states, in our DFT code, 4 runs (576 atoms): 35 to 68 s each on one H100.", "HSE06 single point of the defect in the perfect supercell, with a search for lower electronic states, in our DFT code (576 atoms): 70 s on one H100.", "HSE06 single point of the host alone in the perfect supercell, with a search for lower electronic states, in our DFT code (576 atoms): 67 s on one H100.", "dielectric-dependent r²SCAN hybrid single point of the defect in the perfect supercell, with a search for lower electronic states, in our DFT code (576 atoms): 92 s on one H100.", "dielectric-dependent r²SCAN hybrid single point of the host alone in the perfect supercell, with a search for lower electronic states, in our DFT code (576 atoms): 93 s on one H100."]}